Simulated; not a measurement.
{"formula": "NaCoF4", "space_group": "P2_1/c", "property": "altermagnetism and spin splitting", "method": {"name": "r²SCAN+U (U = 2.3 eV on Co)", "program": "dft", "known_error": "Its classing of a given order agreed with a second analysis for all 137 antiferromagnets in our tests, and r²SCAN overstated the largest splitting by 40% in the one metal that we set against photoemission (Yang et al., arXiv:2405.12575)."}, "notes": ["These values belong to the calculated collinear order, which may well not be the real one, and another order would have others.", "In the calculated order, spins are opposed in all of the Co–Co pairs at 3.73 Å and in none at 4.95 Å. The real crystal's pattern can be another.", "The remaining notes are on the crystal's structure and ground state.", "In our tests on five chlorides and bromides, the gap in r²SCAN with a U was up to 1.5 eV too narrow. We have tested no fluoride, whose gap may be several eV too narrow.", "r²SCAN+U can choose the wrong magnetic order, or give one to a crystal that really has none."], "caution": "Some of these results are doubtful; see the notes after them.", "values": {"is_altermagnet": true, "largest_spin_moment_within_a_sphere_μB": 3.08, "wave_type": "d", "mean_splitting_in_the_top_1_eV_of_filled_states_eV": 0.016, "mean_splitting_in_the_bottom_1_eV_of_empty_states_eV": 0.004, "largest_splitting_in_those_filled_states_eV": 0.091, "is_clearly_below_other_sorts_of_order": false, "best_other_order_less_best_altermagnet_meV_per_magnetic_atom": -0.1}, "structure": {"cell": {"a": 5.722, "b": 4.947, "c": 5.589, "beta": 108.87}, "sites": [["Na", "2a", 0, 0, 0], ["Co", "2d", 0.5, 0, 0.5], ["F", "4e", 0.193, 0.1493, 0.4007], ["F", "4e", 0.3832, 0.719, 0.6868]], "relaxed_in": "r²SCAN+U (U = 2.3 eV on Co)", "starting_structure": "a calculated one from the Open Quantum Materials Database"}, "ground_state": {"method": "r²SCAN+U", "program": "dft", "energy_above_hull_meV_per_atom": 0, "magnetic_order": "antiferromagnetic"}, "notes_on_the_results": {"notes": ["It is an altermagnet, of d-wave type. No translation or inversion takes one spin's atoms to the other's, but a twofold screw rotation does. So the two spins' bands are split, with a sign that changes across two surfaces through Γ. Of the orders that were searched, the best that isn't an altermagnet lies within 0.5 meV per Co of it, which is too close to rank. That compares the best order of each sort on the structure and k-points of the search's rougher runs, and so leaves out what each gains by relaxing. An order that alternates from cell to cell is no altermagnet. For each of the 7 distinct ways to double the cell, the one that is most like this order was also run, with no atom moved from this order's own relaxed structure. The lowest of those, which alternates across the (100) planes, lies within 0.5 meV per Co of it, which is too close to rank. The energy that is given for the best other order counts the lowest of the doubled cells too.", "The splittings leave out spin–orbit coupling, and are between each band and the same band of the other spin at its k-point. A mean splitting is over a mesh of 1,009 k-points that is skewed to keep off the planes where symmetry allows no splitting. The largest splitting found in the top 1 eV of the filled states is 0.091 eV, between −1.03 and −0.94 eV from the valence top, at a point near k = (0.37, 0.22, −0.29). Bands are paired in order of energy, which understates a splitting where they cross. Here k is in the reciprocal axes of the conventional cell."]}, "run_times": {"this_property": ["r²SCAN+U single point with band energies (12 atoms, 240 k-points, bands at 504 k-points, spin-polarised): 41 s on 16 vCPUs (Intel Xeon).", "r²SCAN+U single point, 8 runs (spin-polarised): from 27 s to 47 s (both of those: 24 atoms, 96 k-points) on 16 vCPUs (Intel Xeon), summing to 4.7 min.", "Together these used 87 vCPU-minutes."]}}